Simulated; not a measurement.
{"formula": "MnSnMoO6", "space_group": "P4_2nm", "property": "refractive index and optical absorption", "method": {"name": "r²SCAN+U by independent particles, moved to HSE06's gap, without excitons, local fields, phonons or spin–orbit coupling", "program": "dft", "known_error": "We have no test on magnets, and in our tests on 54 other crystals with direct gaps over 1.2 eV, it missed the refractive index measured below the gap by 3% on average."}, "notes": ["Spin–orbit coupling, which is left out, may change the gap and this spectrum.", "The onsets share the error of HSE06's gap. In our tests on 44 magnetic insulators of 3d metals, HSE06 missed the measured gap, mostly an edge of absorption, by 0.7 eV on average, and was usually too wide.", "The remaining notes are on the crystal's structure and ground state.", "The gap in r²SCAN+U may be too narrow, but a U on Mo or W can also open a gap in a crystal that is really a metal.", "r²SCAN+U can choose the wrong magnetic order, or give one to a crystal that really has none."], "caution": "Some of these results are doubtful; see the notes after them.", "values": {"refractive_index_at_long_wavelengths": 2.51, "electronic_permittivity": 6.28, "refractive_index_at_589_nm": 2.99, "refractive_index_at_589_nm_by_polarisation": {"across c": 2.95, "along c": 3.06}, "birefringence_at_long_wavelengths": 0.022, "birefringence_at_589_nm": 0.108, "abbe_number": null, "onset_of_direct_absorption_at_1_per_μm_eV": 1.81, "onset_above_band_gap_eV": 0.14, "onset_of_direct_absorption_at_10_per_μm_eV": 2.17, "direct_absorption_at_589_nm_per_μm": 6.6, "efficiency_of_an_ideal_solar_cell_0.5_μm_thick_by_direct_absorption_percent": 24.1}, "structure": {"cell": {"a": 4.595, "c": 9.543}, "sites": [["Mn", "2a", 0, 0, 0], ["Sn", "2a", 0, 0, 0.3335], ["Mo", "2a", 0, 0, 0.6673], ["O", "4c", 0.1909, 0.1909, 0.8275], ["O", "4c", 0.2012, 0.2012, 0.5035], ["O", "4c", 0.2068, 0.2068, 0.1668]], "relaxed_in": "r²SCAN+U (U = 1.7 eV on Mn and 2.7 eV on Mo)", "starting_structure": "a calculated one from the Alexandria database"}, "ground_state": {"method": "r²SCAN+U", "program": "dft", "energy_above_hull_meV_per_atom": 69, "magnetic_order": "ferromagnetic"}, "notes_on_the_results": {"notes": ["Every transition is moved up by 0.90 eV, which makes the least direct gap 1.76 eV, as in HSE06. The band gap in HSE06 is 1.67 eV, and without phonons nothing is absorbed between the two.", "The transition across r²SCAN+U's least direct gap, at Γ, is weak: its Kane energy 2|p|²/m is 0.20 eV, as a mean over polarisations (0.29 across c and 0.00 along c). That is summed over the 2 transitions within about 0.03 eV of the lowest. The first transition at that point whose mean Kane energy is 1 eV or more lies 2.96 eV higher.", "Some polarisation reaches 1 per μm at 1.79 eV, and at 1.97 eV all of them do, a spread of 0.18 eV. By axis, it is first reached at 1.79 eV across c and 1.97 eV along c.", "Up to 9 eV, the mean ε₂, smoothed, has peaks of 2.3 at 2.2 eV, 6.2 at 3.0 eV, 6.7 at 5.2 eV and 4.3 at 6.6 eV.", "Light of 589 nm lies above the direct gap, so the index there is the real part of a complex one, which we haven't tested and which can change fast with the wavelength. The mean index rises by 0.0830 from 656 to 486 nm, for an Abbe number of 24.0, which doesn't count, since the crystal absorbs at or near those wavelengths.", "Sunlight (AM1.5G) offers 23.3 mA/cm² above the band gap of 1.67 eV, of which a film 500 nm thick on a mirror, with no reflection at its front, absorbs 19.2 by direct transitions. With only the radiative loss of a perfect absorber with that gap, a film's efficiency would be 24.1%. That is as uncertain as the absorption near the edge.", "The shift exceeds the gap that it corrects, so the strength of the absorption near the edge is uncertain. Where that absorption is strong, the index is uncertain too, even at long wavelengths. In a magnet one shift for all transitions is crude, and those within an ion's own shell, which colour many such crystals, are missing.", "HSE06 can hold up moments and open a false gap in a compound of a 4d or 5d metal that is really a metal, as many ruthenates and molybdates are."]}, "run_times": {"this_property": ["HSE06 single point with band energies (18 atoms, 75 k-points, bands at 10 k-points, spin-polarised): 1.8 min on 16 vCPUs (AMD EPYC).", "r²SCAN+U single point with independent-particle optics, 2 runs (18 atoms, 200 k-points, spin-polarised): 2.5 min (1 k-point for the optics, 43 empty bands) and 18 min (68 empty bands) on 4 vCPUs (AMD EPYC).", "Together these used 1.8 vCPU-hours."]}}